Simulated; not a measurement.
{"material": "AlN with Zn on 4.17% of the cation sites and Ta on 2.08% of the cation sites, stress-free", "series": ["AlN with 2 X on cation sites and 1 Ta on cation sites, in a cell of 48 formula units, stress-free: the element X changes", "AlN with 2 Zn on cation sites and 1 X on cation sites, in a cell of 48 formula units, stress-free: the element X changes", "AlN with 2n Zn on cation sites and n Ta on cation sites, in a cell of 48 formula units, stress-free: the number n changes"], "method": "Plane-wave PAW DFT in our DFT code, with static nuclei, in a neutral periodic cell of 48 formula units, Al45Zn2TaN48. Structures were searched with the learned potential PET-MAD, which also proposed the steps, and relaxed on r²SCAN+rVV10's forces at the k-point (¼, ¼, ¼). Values in r²SCAN, PBEsol and LDA are each relaxed again in that functional, on its own lattice, and HSE06's are single points on the r²SCAN+rVV10 structures. Energies, gaps and charges are taken on four k-points that include Γ, after a search for lower electronic states, which also tries spin in the main method, and in the others if the gap is narrow. A gap is between the last filled and the first empty level there, a defect's included. The smooth cutoff is centred at 570 eV, or 510 eV in HSE06. The cell's size and c/a are free, and it keeps its hexagonal shape. The cations are in one fixed quasi-random arrangement. Coordinations are Hoppe's effective ones, with their weighted bond lengths. The dopants' and vacancies' sites aren't searched again in the reversed state, so it can differ in energy. Uniform reversal is a climbing elastic band on which the columns of atoms along c are held in step. The atoms are otherwise free. A barrier is its top over the starting state. That top wasn't tested for a second unstable direction, so a lower way may lie beside it. The polarisation is half the charge that a reversal moves along c, by Berry phases. Those phases, and the images' and the reversed state's energies, are at (¼, ¼, ¼). The steepest slope is the field along c at which the band's own path would run downhill throughout. Nothing is relaxed in a field, so it only estimates the intrinsic coercive field. Real films switch by nuclei and moving walls, at lower fields. The free path holds no atoms, and its barrier depends on the cell's size. It was searched with PET-MAD, on which its way between the saddles rests. The other methods have only the saddle that is highest in the main one.", "known_errors": ["The checks against measurements give mean differences, for r²SCAN+rVV10 unless another method is named. Our marks were set beforehand. A value's is in brackets, and changes between compositions or stresses have to be within 50% of their size, with 80% going the right way.", "The polarisation, against the remanent one of AlScN, AlBN, AlYN, AlGdN, GaScN and ZnMgO films: 7% off on 15 values (mark 10%); the changes are 37% off; 6 of 6 go the right way. This met our marks.", "The steepest slope of a uniform reversal's energy against its polarisation, in stress-free cells, against alloy films' coercive fields: 4.0 times as large on 9 values (mark 50%). This missed our marks. In clamped AlScN it's 6 times. Films switch by nuclei and moving walls.", "That slope's relative changes, against those of coercive fields: the changes are 39% off; 12 of 14 go the right way. This met our marks.", "Barriers have no measured values. Other dopants weren't checked, nor the effects of vacancies.", "VASP's r²SCAN+rVV10 differs by 1% on 6 barriers (of 228 meV per formula unit on average).", "In undoped crystals, on 24 barriers (of 409 meV per formula unit on average), the differences from the RPA are 3% for r²SCAN+rVV10, 4% for r²SCAN, 8% for PBEsol, 4% for LDA and 2% for HSE06.", "The free path is searched twice, the second time harder, and the lower sound one is kept. ", "Our DFT code warns that the Berry phases' mesh is coarse, but 2×2×4 k-points changed 7 polarisations by 0.2% at most.", "Another quasi-random arrangement of the dopants changed 12 uniform barriers by 4% on average, and 19 meV per formula unit at most."], "starting_state": {"r²SCAN+rVV10": {"a_A": 3.118, "c_A": 4.989, "c_over_a": 1.6, "mean_u": 0.3819, "least_and_most_buckling_of_a_column_A": [0.53, 0.62], "volume_per_cation_site_A3": 21.01, "by_element": {"Al": {"coordination": 4.0, "bond_A": 1.889, "bader_charge_e": 2.5}, "Zn": {"coordination": 4.0, "bond_A": 2.022, "bader_charge_e": 1.09}, "Ta": {"coordination": 4.0, "bond_A": 1.939, "bader_charge_e": 2.53}, "N": {"coordination": 4.0, "bond_A": 1.895, "bader_charge_e": -2.44}}}, "gap_eV": {"r²SCAN+rVV10": 3.25, "HSE06": 4.19}}, "uniform_reversal": {"by the layered hexagonal structure": {"motion": "Each buckled layer flattens, and buckles the other way.", "barrier_meV_per_formula_unit": {"r²SCAN+rVV10": 212.8, "r²SCAN": 221.9, "PBEsol": 181.3, "LDA": 180.5, "HSE06": 210.0}, "polarisation_uC_per_cm2": {"r²SCAN+rVV10": 133.4, "r²SCAN": 133.2, "PBEsol": 132.3, "LDA": 134.5}, "steepest_slope_as_a_field_there_and_back_MV_per_cm": {"r²SCAN+rVV10": [29.0, 28.9], "r²SCAN": [29.6, 30.1], "PBEsol": [25.1, 24.9], "LDA": [25.6, 25.5]}, "reversed_state's_energy_meV_per_formula_unit": {"r²SCAN+rVV10": 1.6, "r²SCAN": 1.5, "PBEsol": 1.5, "LDA": 1.5}, "r²SCAN+rVV10": {"anions'_mean_travel_against_the_cations_A": 1.178, "effective_charge_of_an_anion_over_that_travel_e": -2.97, "images": {"charge_switched_uC_per_cm2": [0.0, 8.6, 21.3, 40.2, 66.9, 101.9, 134.2, 165.3, 199.9, 226.6, 245.6, 258.3, 266.8], "energy_meV_per_formula_unit": [0.0, 17.5, 64.6, 130.5, 190.2, 212.7, 208.7, 213.0, 191.0, 131.7, 65.9, 18.9, 1.6], "largest_force_left_eV_per_A": 0.08}}, "top": {"r²SCAN+rVV10": {"a_A": 3.279, "c_A": 4.264, "c_over_a": 1.3, "mean_u": 0.5263, "least_and_most_buckling_of_a_column_A": [-0.12, -0.1], "volume_per_cation_site_A3": 19.85, "by_element": {"Al": {"coordination": 4.3, "bond_A": 1.93, "bader_charge_e": 2.52}, "Zn": {"coordination": 4.3, "bond_A": 2.037, "bader_charge_e": 1.15}, "Ta": {"coordination": 4.6, "bond_A": 1.984, "bader_charge_e": 2.57}, "N": {"coordination": 4.3, "bond_A": 1.934, "bader_charge_e": -2.47}}}, "gap_eV": {"r²SCAN+rVV10": 2.46, "HSE06": 3.3}}}}, "lowest_free_path_found": {"search": "PET-MAD relaxed 10 paths, towards 1 reversed state. The one that was kept, by its r²SCAN+rVV10 top, began as the route by the layered hexagonal structure, taken by single columns. It has 19 high summits in PET-MAD, of which r²SCAN+rVV10 refined 1.", "barrier_meV_per_formula_unit": {"r²SCAN+rVV10": 90.7, "r²SCAN": 87.1, "PBEsol": 87.8, "LDA": 91.3, "HSE06": 87.1}, "r²SCAN+rVV10": {"barrier_eV_per_cell": 4.35, "barrier_over_the_lowest_uniform_one": 0.43, "columns_at_the_top": {"under a fifth of the way": 16, "on their way": 1, "over four fifths of the way": 7}}, "top": {"r²SCAN+rVV10": {"a_A": 3.13, "c_A": 5.046, "c_over_a": 1.612, "mean_u": 0.4559, "least_and_most_buckling_of_a_column_A": [-0.64, 0.64], "volume_per_cation_site_A3": 21.41, "by_element": {"Al": {"coordination": 3.9, "bond_A": 1.885, "bader_charge_e": 2.5}, "Zn": {"coordination": 3.9, "bond_A": 2.021, "bader_charge_e": 1.1}, "Ta": {"coordination": 4.0, "bond_A": 1.937, "bader_charge_e": 2.53}, "N": {"coordination": 3.9, "bond_A": 1.89, "bader_charge_e": -2.44}}}, "gap_eV": {"r²SCAN+rVV10": 3.05, "HSE06": 3.94}}}, "changes": {"from": "AlN, stress-free", "the barrier to uniform reversal by the layered hexagonal structure, in meV per formula unit": {"r²SCAN+rVV10": -13.4, "r²SCAN": -12.9, "PBEsol": -13.2, "LDA": -13.6, "HSE06": -13.6, "methods_agree_on_the_sign": "yes"}, "the barrier on the lowest free path found, in meV per formula unit": {"r²SCAN+rVV10": -4.3, "r²SCAN": -4.3, "PBEsol": -4.7, "LDA": -4.7, "HSE06": -4.9, "methods_agree_on_the_sign": "yes"}, "the polarisation that reverses by the layered hexagonal structure, in μC/cm²": {"r²SCAN+rVV10": -1.6, "r²SCAN": -1.5, "PBEsol": -1.5, "LDA": -1.5, "methods_agree_on_the_sign": "yes"}}, "r²SCAN+rVV10_structure_at_the_top_by_the_layered_hexagonal_structure": {"cell_A": [[9.838, 0.0, 0.0], [0.0, 11.36, 0.0], [0.0, 0.0, 8.527]], "fractional_positions": {"Al": "0.0016 0.0005 0.9643; 0.1679 0.2503 0.9645; 0.0010 0.1675 0.2124; 0.1668 0.4166 0.2135; 0.0006 0.0016 0.4636; 0.1659 0.2514 0.4634; 0.0010 0.1674 0.7154; 0.1656 0.4159 0.7143; 0.9995 0.4990 0.9646; 0.1667 0.7517 0.9641; 0.0040 0.6652 0.2134; 0.1666 0.9173 0.2166; 0.0000 0.4990 0.4631; 0.1656 0.7500 0.4637; 0.0032 0.6644 0.7141; 0.1674 0.9177 0.7107; 0.3323 0.0009 0.9689; 0.4993 0.2497 0.9609; 0.3331 0.1671 0.2170; 0.4963 0.4127 0.2191; 0.5004 0.2494 0.4669; 0.3323 0.1645 0.7103; 0.3346 0.4992 0.9606; 0.4966 0.7527 0.9521; 0.3289 0.6646 0.2141; 0.4981 0.9206 0.2182; 0.3327 0.4994 0.4670; 0.4961 0.7517 0.4766; 0.3295 0.6662 0.7134; 0.4983 0.9214 0.7090; 0.6662 0.9992 0.9651; 0.8328 0.2487 0.9641; 0.6661 0.1666 0.2131; 0.8360 0.4131 0.2145; 0.6681 0.0004 0.4628; 0.8338 0.2479 0.4637; 0.6672 0.1654 0.7147; 0.8372 0.4146 0.7127; 0.6648 0.4950 0.9470; 0.8373 0.7525 0.9520; 0.8356 0.9214 0.2142; 0.6668 0.4952 0.4807; 0.8389 0.7534 0.4767; 0.6680 0.6681 0.7090; 0.8344 0.9210 0.7133", "Zn": "0.3312 0.0016 0.4591; 0.4951 0.4129 0.7087", "Ta": "0.6674 0.6659 0.2198", "N": "0.0002 0.0020 0.2263; 0.1651 0.2512 0.2263; 0.0002 0.1671 0.4779; 0.1647 0.4176 0.4763; 0.0001 0.0011 0.7282; 0.1660 0.2505 0.7282; 0.9999 0.1671 0.9765; 0.1661 0.4176 0.9781; 0.9989 0.5002 0.2259; 0.1661 0.7491 0.2262; 0.9998 0.6650 0.4774; 0.1572 0.9119 0.4760; 0.9996 0.4995 0.7284; 0.1658 0.7503 0.7282; 0.9984 0.6668 0.9769; 0.1638 0.9154 0.9788; 0.3323 0.0001 0.2117; 0.5011 0.2469 0.2278; 0.3318 0.1757 0.4758; 0.5009 0.4175 0.4611; 0.3324 0.9989 0.7401; 0.5007 0.2402 0.7272; 0.3327 0.1693 0.9792; 0.5018 0.4177 0.9903; 0.3310 0.5009 0.2281; 0.4956 0.7500 0.2311; 0.3326 0.6674 0.4766; 0.5085 0.9133 0.4750; 0.3243 0.5042 0.7267; 0.5004 0.7497 0.7229; 0.3348 0.6680 0.9777; 0.5024 0.9141 0.9798; 0.6679 0.9995 0.2259; 0.8338 0.2488 0.2267; 0.6685 0.1657 0.4767; 0.8343 0.4150 0.4755; 0.6677 0.9991 0.7285; 0.8336 0.2499 0.7276; 0.6675 0.1656 0.9777; 0.8313 0.4165 0.9786; 0.6697 0.4975 0.2322; 0.8388 0.7526 0.2314; 0.6682 0.6675 0.4763; 0.8345 0.9179 0.4764; 0.6760 0.5048 0.7216; 0.8345 0.7515 0.7227; 0.6675 0.6672 0.9765; 0.8342 0.9154 0.9780"}}, "run_times": ["one route's r²SCAN+rVV10 relaxations and elastic bands in our DFT code, with starts and steps from PET-MAD (96 atoms): 554 s on 8 vCPUs (Intel Xeon).", "a search for paths with PET-MAD, and its r²SCAN+rVV10 saddles in our DFT code, 2 runs (96 atoms): 2,165 to 4,147 s each on 16 vCPUs (Intel Xeon).", "r²SCAN+rVV10 single points in our DFT code, with a search for lower electronic states and Bader charges (96 atoms): 767 s on 8 vCPUs (Intel Xeon).", "the phases, bands and saddle relaxed again in r²SCAN, in our DFT code, with steps from PET-MAD (96 atoms): 908 s on 8 vCPUs (Intel Xeon).", "r²SCAN single points in our DFT code, with a search for lower electronic states (96 atoms): 465 s on 8 vCPUs (Intel Xeon).", "the phases, bands and saddle relaxed again in PBEsol, in our DFT code, with steps from PET-MAD (96 atoms): 525 s on 8 vCPUs (Intel Xeon).", "PBEsol single points in our DFT code, with a search for lower electronic states (96 atoms): 83 s on 8 vCPUs (Intel Xeon).", "the phases, bands and saddle relaxed again in LDA, in our DFT code, with steps from PET-MAD (96 atoms): 287 s on 8 vCPUs (Intel Xeon).", "LDA single points in our DFT code, with a search for lower electronic states (96 atoms): 96 s on 8 vCPUs (Intel Xeon).", "HSE06 single points in our DFT code, with a search for lower electronic states (96 atoms): 520 s on 16 vCPUs (AMD EPYC).", "r²SCAN+rVV10 single points in our DFT code, with a search for lower electronic states and Berry phases (96 atoms): 291 s on 8 vCPUs (AMD EPYC).", "r²SCAN single points in our DFT code, with a search for lower electronic states and Berry phases (96 atoms): 380 s on 8 vCPUs (Intel Xeon).", "PBEsol single points in our DFT code, with a search for lower electronic states and Berry phases (96 atoms): 157 s on 8 vCPUs (Intel Xeon).", "LDA single points in our DFT code, with a search for lower electronic states and Berry phases (96 atoms): 218 s on 8 vCPUs (Intel Xeon)."]}